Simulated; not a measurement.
{"formula": "Mg4RhZn", "space_group": "I4/mcm", "property": "relaxed structure and formation energy", "method": {"name": "r²SCAN", "program": "dft", "known_error": "On alloys and other crystals with few anions or none in our tests, it missed measured formation enthalpies by 0.05 eV per atom and volumes by 1.5% on average. Its competing phases and elements may have used any of our builds. Put on one zero, their energies agreed within 0.13 meV per atom in nine of ten, but about one magnetic run in fifty ended in another state."}, "notes": ["A learned potential took the relaxation's first steps, and DFT finished it. No distortion of lower symmetry was looked for, except any that an order of spins or orbitals brings, so the crystal may be unstable against one.", "The hull is built from a list of measured and predicted phases of these elements, in the same method. Most of those were relaxed by a learned potential and then loosely by DFT, which in a few left the potential's cell as it was.", "In our tests the cohesive energies of 22 transition metals missed by 0.4 eV per atom on average, and a compound carries its elements' errors in proportion.", "The states at the Fermi level are averaged over about 0.1 eV.", "The formation energy is relative to hcp Mg, fcc Rh and hcp Zn.", "Our list of phases has no other structure of this formula, so none was compared."], "values": {"formation_energy_eV_per_atom": -0.245, "energy_above_hull_meV_per_atom": 62, "cohesive_energy_eV_per_atom": 2.54, "band_gap_eV": 0.0, "states_at_fermi_level_per_eV_per_atom": 0.42, "unenhanced_sommerfeld_coefficient_mJ_per_K2_per_mol_of_atoms": 1.0, "density_g_per_cm3": 3.86, "volume_Å3_per_atom": 19.06, "magnetic_order": "none", "dimensions_of_bonding": 3, "is_polar": false, "nearest_neighbours_Å": {"Mg–Rh": 2.68, "Rh–Zn": 2.77}, "neighbours": {"Mg": "2 Rh at 2.68 Å, 2 Zn at 2.81 Å and 9 Mg at 2.86 to 3.37 Å", "Rh": "8 Mg at 2.68 Å and 2 Zn at 2.77 Å", "Zn": "2 Rh at 2.77 Å and 8 Mg at 2.81 Å"}, "lowest_mixture_of_other_formulas": [{"formula": "Mg44Rh7", "space_group": "F-43m", "share_of_atoms": 0.567, "formation_energy_eV_per_atom": -0.228, "structure_is_from": "the Materials Project"}, {"formula": "Mg2RhZn3", "space_group": "R-3m", "share_of_atoms": 0.233, "formation_energy_eV_per_atom": -0.399, "structure_is_from": "Alexandria"}, {"formula": "Mg2RhZn", "space_group": "Cmcm", "share_of_atoms": 0.2, "formation_energy_eV_per_atom": -0.423, "structure_is_from": "OQMD"}], "energy_above_that_mixture_meV_per_atom": 62}, "structure": {"cell": {"a": 6.42, "c": 11.094}, "sites": [["Mg", "16l", 0.1751, 0.6751, 0.1369], ["Rh", "4a", 0, 0, 0.25], ["Zn", "4c", 0, 0, 0]], "relaxed_in": "r²SCAN", "before_relaxation": {"source": "a calculated one from the Alexandria database", "space_group": "I4/mcm", "cell": {"a": 6.486, "c": 11.135}, "sites": [["Mg", "16l", 0.1754, 0.6754, 0.1366], ["Rh", "4a", 0, 0, 0.25], ["Zn", "4c", 0, 0, 0]]}}, "notes_on_the_results": {"notes": ["No lower state came from starting with parallel or opposed spins."]}, "run_times": {"relaxation_and_ground_state": ["The learned potential PET-MAD, first guess at the structure, which DFT may not use (12 atoms): 11 s on 4 vCPUs (AMD EPYC).", "r²SCAN single point, 7 runs (12 atoms): from 5 s (144 k-points, light settings) to 20 s (144 k-points, spin-polarised, light settings) on 4 vCPUs (AMD EPYC), summing to 95 s.", "r²SCAN single point, 4 runs (24 atoms, 72 k-points, spin-polarised, light settings): 8 to 12 s each on 16 vCPUs (AMD EPYC), summing to 39 s.", "r²SCAN relaxation (12 atoms, 200 k-points, 5 steps): 11 s on 16 vCPUs (AMD EPYC).", "r²SCAN single point with band energies (12 atoms, 200 k-points, bands at 106 k-points): 11 s on 16 vCPUs (AMD EPYC).", "Together these used 23 vCPU-minutes."]}}